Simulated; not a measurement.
{"material": "amorphous Hf₀.₈Al₀.₂O₁.₉ on GaAs", "family": "amorphous insulators on silicon, germanium and other cubic channels", "design": {"channel": "GaAs", "host": "Hf", "guest": "Al", "share": 0.2, "nitrogen": 0}, "what": "one periodic stack of amorphous Hf₀.₈Al₀.₂O₁.₉ and GaAs(001), with two interfaces", "formula": "Al8Ga48Hf32As40O88", "method": "A stack is periodic, with two abrupt interfaces on GaAs(001), and has no native oxide, interlayer, hydrogen or fixed charge. Both of the channel's faces end in Ga. The insulator has just enough extra anions to take the electrons of the faces' cut bonds. The insulator was melted and quenched between the faces by the learned potential PET-MAD, with every mass set to 25 u, under restraints that keep the channel whole, its back bonds free of anions, the anions apart and the film unpolarised. Then r²SCAN relaxed it for up to about eight steps at one k-point, with the channel's inner planes held, and lined up the two sides by the potentials at their atoms. The insulator's edges are medians over 6 cells of the glass alone, which PET-MAD quenched and r²SCAN relaxed. They are from PBE0 with 1/ε∞ of exact exchange, in one snapshot of PET-MAD's zero-point and 300 K vibrations. The channel's edges are HSE06's at r²SCAN's lattice, with the valence edge raised as spin–orbit coupling raises r²SCAN's. The code is our DFT code, but for the channel's lattice and spin–orbit shift and the glass's ε∞, which are VASP's.", "check_against_measurements": {"summary": "This method failed its check, against internal photoemission from one group on 12 channels and photoemission from seven groups on silicon. Between channels, a change in the insulator's conduction edge over the channel's valence edge was 0.68 eV off (root mean square), where 0.5 was allowed and predicting no change gives 0.70. A change of insulator was 0.69 eV off for electrons, against 0.64, and 0.87 for holes, against 0.92. Without silica, both were about twice as far off as predicting no change. Against internal photoemission, the conduction edges of insulators other than silica lay 0.5 eV too low on silicon, on average, and 0.5 eV too high on germanium. Barriers for holes were 0.7 eV too high on average, and Al₂O₃'s and HfO₂'s on silicon 0.9 to 2.3 eV too high. Nine of the alloy channels weren't compared, SiGe among them. The channel's gap, which the barrier for electrons subtracts, is unchecked, as are the density, the permittivity and the bonds.", "properties": {}}, "caveats": ["The potential feels no long-range field, and it sets where the ions near the interface end up, and so the interface's dipole. Melting eight pairs again in r²SCAN moved their mean barriers by up to 0.7 eV, and the standard errors leave that out.", "A stack has a gap if r²SCAN gives it over 0.3 eV at its one k-point. The others are averaged in, and the mean is unsound if they are the majority.", "By our own rule, a cell is partly crystallised if its cations' strongest Bragg peak is over half a perfect crystal's. Glassy ones have 0.15 to 0.4 of it, and some lie between.", "The hybrid's gaps of these glasses can miss those of real films by about 2 eV either way. Silica's is 9.9 eV against a measured 8.9 (Afanas'ev and Stesmans, 2000)."], "this_stack": {"electron_barrier_ev": 1.784, "hole_barrier_ev": 3.374, "r2scan_gap_at_one_k_point_ev": 1.597}, "mean_of_all_stacks": {"electron_barrier_ev": 2.229, "hole_barrier_ev": 2.929, "percent_with_a_gap": 100.0}, "partly_crystallised": false, "strongest_bragg_peak_of_the_cations": 0.262, "mean_atom_of_the_channel_faces": {"bonds_to_insulator_anions": 2.062, "bonds_to_insulator_cations": 0.062, "bonds_along_the_face": 0.0, "share_with_under_four_bonds": 0.0}, "largest_force_left_ev_angstrom": 0.112, "quench_ps": 13.8, "structure_from_learned_potential": {"lattice_angstrom": [[11.336, 0.0, 0.0], [0.0, 11.336, 0.0], [0.0, 0.0, 29.104]], "sites_fractional": [["Ga", 0.0094, 0.0146, 0.4872], ["Ga", 0.2763, 0.3148, 0.4842], ["Ga", 0.9505, 0.4609, 0.4952], ["Ga", 0.2268, 0.7743, 0.5214], ["Ga", 0.5242, 0.0309, 0.4893], ["Ga", 0.7305, 0.2372, 0.4843], ["Ga", 0.4945, 0.5273, 0.467], ["Ga", 0.7068, 0.7365, 0.4802], ["As", 0.1102, 0.3871, 0.4397], ["As", 0.375, 0.1423, 0.4444], ["As", 0.1412, 0.8767, 0.4485], ["As", 0.3523, 0.6524, 0.4342], ["As", 0.625, 0.379, 0.4352], ["As", 0.8743, 0.1264, 0.4377], ["As", 0.6168, 0.8881, 0.4342], ["As", 0.869, 0.6235, 0.4457], ["Ga", 0.9995, 0.25, 0.3897], ["Ga", 0.2558, 0.0038, 0.394], ["Ga", 0.0074, 0.7521, 0.3955], ["Ga", 0.2504, 0.508, 0.389], ["Ga", 0.4996, 0.2521, 0.3894], ["Ga", 0.7537, 0.0021, 0.3885], ["Ga", 0.4958, 0.7516, 0.3877], ["Ga", 0.7533, 0.502, 0.3894], ["As", 0.125, 0.125, 0.3408], ["As", 0.375, 0.375, 0.3408], ["As", 0.125, 0.625, 0.3408], ["As", 0.375, 0.875, 0.3408], ["As", 0.625, 0.125, 0.3408], ["As", 0.875, 0.375, 0.3408], ["As", 0.625, 0.625, 0.3408], ["As", 0.875, 0.875, 0.3408], ["Ga", 0.0, 0.0, 0.2921], ["Ga", 0.25, 0.25, 0.2921], ["Ga", 0.0, 0.5, 0.2921], ["Ga", 0.25, 0.75, 0.2921], ["Ga", 0.5, 0.0, 0.2921], ["Ga", 0.75, 0.25, 0.2921], ["Ga", 0.5, 0.5, 0.2921], ["Ga", 0.75, 0.75, 0.2921], ["As", 0.125, 0.375, 0.2434], ["As", 0.375, 0.125, 0.2434], ["As", 0.125, 0.875, 0.2434], ["As", 0.375, 0.625, 0.2434], ["As", 0.625, 0.375, 0.2434], ["As", 0.875, 0.125, 0.2434], ["As", 0.625, 0.875, 0.2434], ["As", 0.875, 0.625, 0.2434], ["Ga", 0.0, 0.25, 0.1948], ["Ga", 0.25, 0.0, 0.1948], ["Ga", 0.0, 0.75, 0.1948], ["Ga", 0.25, 0.5, 0.1948], ["Ga", 0.5, 0.25, 0.1948], ["Ga", 0.75, 0.0, 0.1948], ["Ga", 0.5, 0.75, 0.1948], ["Ga", 0.75, 0.5, 0.1948], ["As", 0.125, 0.125, 0.1461], ["As", 0.375, 0.375, 0.1461], ["As", 0.125, 0.625, 0.1461], ["As", 0.375, 0.875, 0.1461], ["As", 0.625, 0.125, 0.1461], ["As", 0.875, 0.375, 0.1461], ["As", 0.625, 0.625, 0.1461], ["As", 0.875, 0.875, 0.1461], ["Ga", 0.9972, 0.0004, 0.098], ["Ga", 0.2592, 0.2409, 0.0992], ["Ga", 0.9951, 0.5034, 0.0976], ["Ga", 0.2567, 0.7433, 0.0991], ["Ga", 0.5058, 0.9931, 0.0958], ["Ga", 0.7542, 0.2449, 0.0975], ["Ga", 0.5077, 0.4927, 0.0955], ["Ga", 0.7465, 0.7494, 0.0936], ["As", 0.1241, 0.3624, 0.0574], ["As", 0.3857, 0.1216, 0.0462], ["As", 0.1228, 0.8658, 0.055], ["As", 0.3848, 0.6238, 0.0482], ["As", 0.6313, 0.3578, 0.0451], ["As", 0.8736, 0.1193, 0.0469], ["As", 0.617, 0.8668, 0.0407], ["As", 0.8705, 0.6222, 0.0437], ["Ga", 0.9948, 0.2612, 0.0051], ["Ga", 0.2595, 0.9788, 0.0102], ["Ga", 0.0296, 0.7256, 0.0025], ["Ga", 0.2386, 0.498, 0.0153], ["Ga", 0.5413, 0.2036, 0.9933], ["Ga", 0.7489, 0.995, 0.9953], ["Ga", 0.4655, 0.7607, 0.9883], ["Ga", 0.772, 0.4662, 0.9969], ["O", 0.2106, 0.3546, 0.5443], ["O", 0.6082, 0.6083, 0.8586], ["O", 0.4753, 0.7887, 0.8512], ["Hf", 0.6593, 0.4409, 0.8826], ["O", 0.9367, 0.2535, 0.6016], ["O", 0.2065, 0.3023, 0.6398], ["O", 0.1048, 0.68, 0.8522], ["O", 0.1976, 0.0637, 0.7393], ["O", 0.3025, 0.1499, 0.5831], ["O", 0.9034, 0.3795, 0.9764], ["O", 0.7762, 0.3671, 0.7165], ["O", 0.7628, 0.9796, 0.7594], ["Hf", 0.8596, 0.8883, 0.8952], ["O", 0.2106, 0.8888, 0.5714], ["O", 0.6927, 0.4912, 0.9444], ["O", 0.1287, 0.8303, 0.7364], ["O", 0.2635, 0.944, 0.6557], ["O", 0.9845, 0.6984, 0.7778], ["Hf", 0.4275, 0.3336, 0.7394], ["O", 0.6002, 0.9473, 0.7042], ["O", 0.0771, 0.1219, 0.5273], ["Hf", 0.3628, 0.9787, 0.5926], ["O", 0.0601, 0.4516, 0.8008], ["O", 0.0702, 0.3286, 0.715], ["O", 0.2893, 0.7008, 0.9059], ["O", 0.7655, 0.0175, 0.5967], ["O", 0.2672, 0.4467, 0.9559], ["Hf", 0.0194, 0.7059, 0.709], ["Hf", 0.735, 0.8229, 0.7168], ["Hf", 0.4092, 0.6143, 0.8659], ["O", 0.2074, 0.5317, 0.6166], ["O", 0.0684, 0.9366, 0.8769], ["O", 0.5227, 0.4852, 0.7545], ["O", 0.5847, 0.6183, 0.598], ["Hf", 0.6932, 0.545, 0.7395], ["Hf", 0.1357, 0.1151, 0.9021], ["O", 0.3334, 0.8587, 0.9749], ["Al", 0.5776, 0.461, 0.6258], ["O", 0.808, 0.0505, 0.8644], ["O", 0.0901, 0.758, 0.6425], ["Al", 0.8558, 0.3759, 0.577], ["O", 0.9681, 0.938, 0.6167], ["O", 0.055, 0.2301, 0.9468], ["Hf", 0.0854, 0.8268, 0.8109], ["O", 0.5011, 0.8707, 0.6125], ["Hf", 0.7469, 0.6351, 0.6325], ["O", 0.717, 0.815, 0.644], ["O", 0.8303, 0.3434, 0.5179], ["Hf", 0.5965, 0.05, 0.7659], ["O", 0.252, 0.4817, 0.871], ["Hf", 0.6225, 0.9899, 0.6385], ["O", 0.8406, 0.5131, 0.7781], ["O", 0.0034, 0.1962, 0.8649], ["Hf", 0.3524, 0.3462, 0.9114], ["Hf", 0.1664, 0.458, 0.6783], ["O", 0.69, 0.8644, 0.8978], ["Hf", 0.4031, 0.9397, 0.8343], ["O", 0.0653, 0.7576, 0.9405], ["Hf", 0.2059, 0.8588, 0.9209], ["O", 0.9651, 0.1034, 0.7017], ["O", 0.2553, 0.2253, 0.8828], ["Hf", 0.3922, 0.2571, 0.6316], ["O", 0.1654, 0.0115, 0.9587], ["O", 0.5802, 0.2148, 0.742], ["O", 0.6948, 0.8059, 0.5408], ["Al", 0.1244, 0.9073, 0.6248], ["O", 0.8297, 0.4447, 0.8604], ["O", 0.9102, 0.8614, 0.711], ["Hf", 0.0511, 0.6183, 0.5982], ["Hf", 0.307, 0.5111, 0.5594], ["O", 0.9245, 0.9028, 0.5186], ["Al", 0.6024, 0.7465, 0.8879], ["O", 0.5788, 0.6427, 0.5012], ["O", 0.9705, 0.4772, 0.5612], ["O", 0.4453, 0.9308, 0.532], ["O", 0.2957, 0.9869, 0.884], ["O", 0.6091, 0.2808, 0.8542], ["Hf", 0.5284, 0.7497, 0.5584], ["O", 0.4706, 0.4562, 0.8853], ["O", 0.9823, 0.9861, 0.7966], ["Hf", 0.9274, 0.3622, 0.7591], ["O", 0.8838, 0.6921, 0.5916], ["Hf", 0.3659, 0.6035, 0.7369], ["O", 0.4302, 0.9866, 0.7655], ["O", 0.487, 0.0998, 0.6252], ["O", 0.8211, 0.6548, 0.6965], ["O", 0.7738, 0.2602, 0.9128], ["O", 0.3503, 0.4535, 0.6947], ["Hf", 0.9431, 0.5847, 0.8354], ["Al", 0.9165, 0.9966, 0.742], ["Hf", 0.657, 0.1444, 0.8897], ["O", 0.627, 0.5471, 0.6749], ["O", 0.3244, 0.5946, 0.8033], ["O", 0.0131, 0.5469, 0.6638], ["O", 0.6567, 0.71, 0.7569], ["Al", 0.2144, 0.4666, 0.8121], ["O", 0.7389, 0.448, 0.6065], ["Al", 0.676, 0.2632, 0.6943], ["O", 0.346, 0.2147, 0.6964], ["Hf", 0.1479, 0.1716, 0.6936], ["O", 0.7355, 0.1375, 0.6674], ["O", 0.1484, 0.6365, 0.54], ["Hf", 0.13, 0.2169, 0.5775], ["Hf", 0.844, 0.8662, 0.5733], ["O", 0.5611, 0.0419, 0.835], ["O", 0.1245, 0.5936, 0.9892], ["O", 0.6427, 0.0939, 0.9621], ["Hf", 0.2858, 0.9099, 0.728], ["O", 0.3841, 0.4377, 0.5022], ["O", 0.8633, 0.9237, 0.9608], ["Hf", 0.9007, 0.1004, 0.6356], ["O", 0.3024, 0.3608, 0.7828], ["O", 0.5147, 0.6992, 0.9342], ["Al", 0.9182, 0.1094, 0.8277], ["O", 0.1855, 0.5943, 0.723], ["O", 0.8821, 0.2131, 0.7856], ["Hf", 0.1502, 0.5855, 0.9185], ["O", 0.2586, 0.8678, 0.8033], ["O", 0.629, 0.137, 0.5133], ["O", 0.5576, 0.3235, 0.6605], ["O", 0.0132, 0.496, 0.8969], ["O", 0.3643, 0.6834, 0.5479], ["O", 0.8785, 0.7359, 0.8617], ["O", 0.4346, 0.4211, 0.5988], ["Hf", 0.9287, 0.3353, 0.9069], ["O", 0.099, 0.0985, 0.6315], ["O", 0.3851, 0.7617, 0.7174], ["O", 0.481, 0.2474, 0.9379]]}, "structure_after_r2scan": {"lattice_angstrom": [[11.336, 0.0, 0.0], [0.0, 11.336, 0.0], [0.0, 0.0, 29.104]], "sites_fractional": [["Ga", 0.0088, 0.0162, 0.4863], ["Ga", 0.2755, 0.3146, 0.4838], ["Ga", 0.9511, 0.4594, 0.4949], ["Ga", 0.2271, 0.7746, 0.52], ["Ga", 0.5243, 0.0303, 0.4881], ["Ga", 0.7302, 0.2373, 0.4835], ["Ga", 0.4944, 0.5269, 0.467], ["Ga", 0.7074, 0.7354, 0.4797], ["As", 0.1098, 0.387, 0.4395], ["As", 0.374, 0.1428, 0.4444], ["As", 0.1404, 0.878, 0.4482], ["As", 0.3514, 0.6522, 0.4342], ["As", 0.6242, 0.3794, 0.4353], ["As", 0.8734, 0.1266, 0.4372], ["As", 0.6168, 0.8868, 0.4339], ["As", 0.8692, 0.6223, 0.4459], ["Ga", 0.9996, 0.25, 0.3896], ["Ga", 0.2557, 0.0038, 0.3936], ["Ga", 0.0071, 0.7523, 0.3955], ["Ga", 0.2498, 0.5076, 0.3889], ["Ga", 0.4991, 0.2517, 0.3893], ["Ga", 0.7531, 0.0015, 0.3883], ["Ga", 0.4951, 0.7511, 0.3877], ["Ga", 0.7534, 0.5021, 0.3894], ["As", 0.125, 0.125, 0.3408], ["As", 0.375, 0.375, 0.3408], ["As", 0.125, 0.625, 0.3408], ["As", 0.375, 0.875, 0.3408], ["As", 0.625, 0.125, 0.3408], ["As", 0.875, 0.375, 0.3408], ["As", 0.625, 0.625, 0.3408], ["As", 0.875, 0.875, 0.3408], ["Ga", 0.0, 0.0, 0.2921], ["Ga", 0.25, 0.25, 0.2921], ["Ga", 0.0, 0.5, 0.2921], ["Ga", 0.25, 0.75, 0.2921], ["Ga", 0.5, 0.0, 0.2921], ["Ga", 0.75, 0.25, 0.2921], ["Ga", 0.5, 0.5, 0.2921], ["Ga", 0.75, 0.75, 0.2921], ["As", 0.125, 0.375, 0.2434], ["As", 0.375, 0.125, 0.2434], ["As", 0.125, 0.875, 0.2434], ["As", 0.375, 0.625, 0.2434], ["As", 0.625, 0.375, 0.2434], ["As", 0.875, 0.125, 0.2434], ["As", 0.625, 0.875, 0.2434], ["As", 0.875, 0.625, 0.2434], ["Ga", 0.0, 0.25, 0.1948], ["Ga", 0.25, 0.0, 0.1948], ["Ga", 0.0, 0.75, 0.1948], ["Ga", 0.25, 0.5, 0.1948], ["Ga", 0.5, 0.25, 0.1948], ["Ga", 0.75, 0.0, 0.1948], ["Ga", 0.5, 0.75, 0.1948], ["Ga", 0.75, 0.5, 0.1948], ["As", 0.125, 0.125, 0.1461], ["As", 0.375, 0.375, 0.1461], ["As", 0.125, 0.625, 0.1461], ["As", 0.375, 0.875, 0.1461], ["As", 0.625, 0.125, 0.1461], ["As", 0.875, 0.375, 0.1461], ["As", 0.625, 0.625, 0.1461], ["As", 0.875, 0.875, 0.1461], ["Ga", 0.9972, 0.0009, 0.0977], ["Ga", 0.2588, 0.2422, 0.0992], ["Ga", 0.9959, 0.5033, 0.0972], ["Ga", 0.2562, 0.7439, 0.0984], ["Ga", 0.5059, 0.9922, 0.0966], ["Ga", 0.7559, 0.2445, 0.0976], ["Ga", 0.5076, 0.4933, 0.0953], ["Ga", 0.7467, 0.749, 0.0934], ["As", 0.1265, 0.3654, 0.056], ["As", 0.3868, 0.1211, 0.0484], ["As", 0.1225, 0.8682, 0.0542], ["As", 0.3854, 0.6248, 0.0472], ["As", 0.634, 0.3592, 0.0462], ["As", 0.8769, 0.1223, 0.0458], ["As", 0.6171, 0.8681, 0.041], ["As", 0.8718, 0.6231, 0.0431], ["Ga", 0.0007, 0.2631, 0.003], ["Ga", 0.2612, 0.9821, 0.0106], ["Ga", 0.0261, 0.7334, 0.0009], ["Ga", 0.235, 0.5051, 0.013], ["Ga", 0.5388, 0.2083, 0.9963], ["Ga", 0.7482, 0.9983, 0.9963], ["Ga", 0.4659, 0.7639, 0.9881], ["Ga", 0.7769, 0.4626, 0.9974], ["O", 0.2086, 0.3567, 0.5435], ["O", 0.6113, 0.6156, 0.8596], ["O", 0.4809, 0.7963, 0.8503], ["Hf", 0.6573, 0.4455, 0.8833], ["O", 0.9357, 0.2537, 0.6004], ["O", 0.2061, 0.3027, 0.6392], ["O", 0.1036, 0.6818, 0.8495], ["O", 0.2, 0.064, 0.7369], ["O", 0.3023, 0.1519, 0.5817], ["O", 0.9075, 0.3794, 0.9746], ["O", 0.7786, 0.3675, 0.716], ["O", 0.7669, 0.9812, 0.7574], ["Hf", 0.8739, 0.8814, 0.8974], ["O", 0.2114, 0.8891, 0.5698], ["O", 0.6923, 0.4814, 0.9452], ["O", 0.1342, 0.8274, 0.735], ["O", 0.2641, 0.9444, 0.6539], ["O", 0.9819, 0.7027, 0.7769], ["Hf", 0.429, 0.3373, 0.7373], ["O", 0.6025, 0.9489, 0.703], ["O", 0.0759, 0.1242, 0.526], ["Hf", 0.3627, 0.9812, 0.5913], ["O", 0.0606, 0.4553, 0.7993], ["O", 0.0712, 0.3292, 0.7146], ["O", 0.2887, 0.7082, 0.9044], ["O", 0.766, 0.0169, 0.5957], ["O", 0.2584, 0.4615, 0.9524], ["Hf", 0.021, 0.7058, 0.7084], ["Hf", 0.7373, 0.8247, 0.7155], ["Hf", 0.4129, 0.6228, 0.8656], ["O", 0.2069, 0.5298, 0.6157], ["O", 0.0707, 0.9373, 0.8749], ["O", 0.5262, 0.4874, 0.7532], ["O", 0.5827, 0.6215, 0.5977], ["Hf", 0.6963, 0.5471, 0.7383], ["Hf", 0.1478, 0.1202, 0.9004], ["O", 0.3345, 0.862, 0.9752], ["Al", 0.5773, 0.4627, 0.6245], ["O", 0.8281, 0.0359, 0.8615], ["O", 0.0912, 0.7585, 0.6414], ["Al", 0.8546, 0.3761, 0.576], ["O", 0.9703, 0.9386, 0.6146], ["O", 0.0706, 0.2371, 0.9456], ["Hf", 0.092, 0.8283, 0.8081], ["O", 0.5014, 0.8732, 0.6111], ["Hf", 0.7453, 0.6372, 0.6313], ["O", 0.7169, 0.8159, 0.643], ["O", 0.831, 0.3441, 0.5166], ["Hf", 0.6006, 0.052, 0.7643], ["O", 0.2517, 0.491, 0.8686], ["Hf", 0.6224, 0.9913, 0.6373], ["O", 0.8392, 0.5126, 0.7789], ["O", 0.0183, 0.1968, 0.8622], ["Hf", 0.3493, 0.3561, 0.9107], ["Hf", 0.1688, 0.4584, 0.678], ["O", 0.6956, 0.8769, 0.8982], ["Hf", 0.4078, 0.9455, 0.8328], ["O", 0.0578, 0.768, 0.938], ["Hf", 0.2074, 0.8638, 0.9213], ["O", 0.9657, 0.1044, 0.6999], ["O", 0.2673, 0.2275, 0.8795], ["Hf", 0.3928, 0.2584, 0.6303], ["O", 0.17, 0.0166, 0.9582], ["O", 0.5829, 0.2176, 0.7415], ["O", 0.6952, 0.8059, 0.5401], ["Al", 0.1258, 0.9063, 0.6231], ["O", 0.8277, 0.4341, 0.8612], ["O", 0.9132, 0.8622, 0.7091], ["Hf", 0.0514, 0.6179, 0.5979], ["Hf", 0.3068, 0.5118, 0.5586], ["O", 0.9239, 0.9035, 0.5174], ["Al", 0.6082, 0.7567, 0.8876], ["O", 0.5788, 0.6426, 0.5005], ["O", 0.9701, 0.4772, 0.5609], ["O", 0.4439, 0.9302, 0.5306], ["O", 0.2979, 0.9879, 0.8826], ["O", 0.615, 0.2715, 0.8698], ["Hf", 0.5272, 0.7519, 0.557], ["O", 0.4709, 0.46, 0.8826], ["O", 0.9929, 0.9863, 0.7927], ["Hf", 0.9291, 0.3624, 0.7589], ["O", 0.8843, 0.6924, 0.5912], ["Hf", 0.3696, 0.6052, 0.7357], ["O", 0.4338, 0.9906, 0.7638], ["O", 0.4866, 0.1011, 0.6244], ["O", 0.8218, 0.6547, 0.6953], ["O", 0.8082, 0.2224, 0.9146], ["O", 0.354, 0.4566, 0.6922], ["Hf", 0.9414, 0.5842, 0.8349], ["Al", 0.9194, 0.9971, 0.74], ["Hf", 0.6799, 0.1236, 0.8921], ["O", 0.6287, 0.5464, 0.6738], ["O", 0.3308, 0.6043, 0.8023], ["O", 0.0157, 0.5479, 0.6642], ["O", 0.6587, 0.7122, 0.7554], ["Al", 0.2157, 0.4776, 0.8098], ["O", 0.7372, 0.4486, 0.6046], ["Al", 0.6773, 0.265, 0.6934], ["O", 0.3468, 0.2169, 0.6951], ["Hf", 0.1474, 0.1729, 0.6922], ["O", 0.7358, 0.1394, 0.6662], ["O", 0.1471, 0.6387, 0.5397], ["Hf", 0.1289, 0.2183, 0.5762], ["Hf", 0.8449, 0.8662, 0.5722], ["O", 0.5689, 0.0431, 0.8329], ["O", 0.1238, 0.6058, 0.9877], ["O", 0.6357, 0.0973, 0.9619], ["Hf", 0.2898, 0.9116, 0.7268], ["O", 0.3836, 0.4363, 0.5016], ["O", 0.8624, 0.9227, 0.9626], ["Hf", 0.9009, 0.1005, 0.634], ["O", 0.3044, 0.3734, 0.7797], ["O", 0.517, 0.7075, 0.9332], ["Al", 0.9334, 0.1059, 0.8265], ["O", 0.1883, 0.5929, 0.7238], ["O", 0.8892, 0.2123, 0.7859], ["Hf", 0.1484, 0.5912, 0.9163], ["O", 0.265, 0.8714, 0.8012], ["O", 0.6291, 0.1364, 0.5124], ["O", 0.5581, 0.3252, 0.6598], ["O", 0.0133, 0.4992, 0.8951], ["O", 0.364, 0.6841, 0.547], ["O", 0.8712, 0.726, 0.8654], ["O", 0.435, 0.4226, 0.5976], ["Hf", 0.9373, 0.3308, 0.9054], ["O", 0.099, 0.1002, 0.63], ["O", 0.3876, 0.7626, 0.7154], ["O", 0.4473, 0.2734, 0.9534]]}, "definitions": "The barrier for holes is the channel's valence edge less the insulator's, and that for electrons is the insulator's conduction edge less the channel's. By our own rule, the glass's valence edge passes over one filled level for every 20 anions, which in oxides usually puts it 0.2 to 0.7 eV under the highest, and with nitrogen can put it further. Its conduction edge passes over up to as many empty levels that are spread over fewer than ten atoms.", "run_times": ["r²SCAN and HSE06 on the channel's crystal in our DFT code (8 atoms): 46 s on 16 vCPUs (Intel Xeon).", "melt, quench and vibrations of the glass with PET-MAD, 6 runs (116 atoms): 1,861 to 2,797 s each on 4 vCPUs (AMD EPYC).", "r²SCAN relaxation of the glass in our DFT code, 6 runs (116 atoms): 190 to 754 s each on 16 vCPUs (AMD EPYC, Intel Xeon).", "levels of the glass in our DFT code, once with HSE06 and twice with dielectric-dependent PBE0, 6 runs (116 atoms): 586 to 992 s each on 16 vCPUs (AMD EPYC, Intel Xeon).", "melt and quench of the insulator on the channel with PET-MAD, 10 runs (216 atoms): 429 to 3,243 s each on 16 vCPUs (AMD EPYC, Intel Xeon).", "r²SCAN relaxation of the stack in our DFT code, 10 runs (216 atoms): 249 to 667 s each on 16 vCPUs (AMD EPYC, Intel Xeon)."]}